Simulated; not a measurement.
{"formula": "K2AgFeF6", "space_group": "Fm-3m", "property": "refractive index and optical absorption", "method": {"name": "r²SCAN+U by independent particles, moved to HSE06's gap, without excitons, local fields, phonons or spin–orbit coupling", "program": "dft", "known_error": "We have no test on magnets, and in our tests on 54 other crystals with direct gaps over 1.2 eV, it missed the refractive index measured below the gap by 3% on average."}, "notes": ["In a magnet one shift for all transitions is crude, and those within an ion's own shell, which colour many such crystals, are missing. Its magnetic order, with its orbitals, has less symmetry than the given structure, and so adds to any difference between polarisations. Domains, or warmth, would average that part out.", "The onsets share the error of HSE06's gap. In our tests on 44 magnetic insulators of 3d metals, HSE06 missed the measured gap, mostly an edge of absorption, by 0.7 eV on average, and was usually too wide.", "The remaining notes are on the crystal's structure and ground state.", "In our tests on five chlorides and bromides, the gap in r²SCAN with a U was up to 1.5 eV too narrow. We have tested no fluoride, whose gap may be several eV too narrow.", "r²SCAN+U can choose the wrong magnetic order, or give one to a crystal that really has none."], "caution": "Some of these results are doubtful; see the notes after them.", "values": {"refractive_index_at_long_wavelengths": 1.55, "electronic_permittivity": 2.42, "refractive_index_at_589_nm": 1.58, "abbe_number": 24, "onset_of_direct_absorption_at_1_per_μm_eV": 4.22, "onset_above_band_gap_eV": 0.92, "onset_of_direct_absorption_at_10_per_μm_eV": 4.5, "direct_absorption_at_589_nm_per_μm": 0, "efficiency_of_an_ideal_solar_cell_0.5_μm_thick_by_direct_absorption_percent": 0.3}, "structure": {"cell": {"a": 8.577}, "sites": [["K", "8c", 0.25, 0.25, 0.25], ["Ag", "4a", 0, 0, 0], ["Fe", "4b", 0.5, 0.5, 0.5], ["F", "24e", 0.2745, 0, 0]], "relaxed_in": "r²SCAN+U (U = 2.5 eV on Fe)", "starting_structure": "a calculated one from the Materials Project"}, "ground_state": {"method": "r²SCAN+U", "program": "dft", "energy_above_hull_meV_per_atom": 19, "magnetic_order": "antiferromagnetic"}, "notes_on_the_results": {"notes": ["Every transition is moved up by 1.34 eV, which makes the least direct gap 3.31 eV, as in HSE06. That is also its band gap, to within 0.02 eV.", "The transition across r²SCAN+U's least direct gap is forbidden or nearly so: its Kane energy 2|p|²/m is under 0.01 eV. No transition at that point up to 3.0 eV higher has a mean Kane energy of 1 eV.", "Direct absorption that is under 1 per μm, but can still matter in a thick piece, begins at the least direct gap of 3.31 eV.", "Some polarisation reaches 1 per μm at 4.20 eV, and at 4.34 eV all of them do, a spread of 0.14 eV.", "Up to 10 eV, the mean ε₂, smoothed by 0.1 eV, has peaks of 4.6 at 4.7 eV, 1.9 at 7.1 eV, 0.96 at 8.5 eV and 2.1 at 9.4 eV.", "The order of its spins splits polarisations that the given structure makes alike, so the spread of the onsets is unsure, and the birefringence may owe something to that order.", "The remaining notes are on the crystal's structure and ground state.", "Another structure of this formula, one from OQMD in space group R-3, lies 12 meV per atom below the crystal."]}, "run_times": {"this_property": ["HSE06 single point with band energies (20 atoms, 32 k-points, bands at 1 k-point, spin-polarised): 34 s on 16 vCPUs (AMD EPYC).", "r²SCAN+U single point with independent-particle optics (20 atoms, 108 k-points, 171 bands, k·p interpolation between the k-points, spin-polarised): 3.5 min on 4 vCPUs (Intel Xeon).", "r²SCAN+U single point with independent-particle optics (20 atoms, 108 k-points, 1 k-point for the optics, 40 empty bands, spin-polarised): 28 s on 16 vCPUs (Intel Xeon).", "Together these used 31 vCPU-minutes."]}}